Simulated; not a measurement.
{"formula": "Bi3IrO7", "space_group": "Cmcm", "property": "surface energy and work function", "of": {"face": "(1 1 0)", "terminations": ["half a plane of O, with 2 O at 0.31 Å and Bi at 0.99 Å beneath it as cut", "half a plane of O, with 3 O at 1.55 Å beneath it as cut"]}, "method": {"name": "r²SCAN on a slab", "program": "dft", "known_error": "In our r²SCAN tests on four faces of Fe and Ni, work functions were 0.25 to 1.0 eV too low, and Fe's mean surface energy matched measurement; other magnets' are untested."}, "notes": ["The slab was started in the crystal's magnetic order, and no other was tried at the face.", "The surface stress is rough: in our test on one face of a metal, it went from 0.8 to 1.9 N/m with the mesh and the thickness.", "The cut leaves half of one plane on each side, and a face that ends in a whole plane can have very different values.", "The cut breaks 16.2 Bi–O (2.26 to 2.72 Å) and 2.0 Ir–O (1.98 Å) bonds per nm², for the two new faces together.", "The slab's two sides differ, so its energy and stress are their means, and any pair of numbers is in the order of the terminations.", "The slab is bare and stoichiometric. A learned potential (PET-OMat) chose its cut and starting positions, from which r²SCAN relaxed it, with its middle held. A reconstruction may have been missed, and no other thickness was tried.", "The values leave out spin–orbit coupling.", "The remaining notes are on the crystal's structure and ground state.", "Without a U, r²SCAN can turn an insulating oxide or halide with moments into a metal.", "r²SCAN can give a metal moments that are too large, or that the real one lacks, and can choose the wrong order."], "caution": "The crystal's structure or ground state is in some doubt; see the notes after the results.", "structure": {"cell": {"a": 7.701, "b": 10.678, "c": 7.5}, "sites": [["Bi", "4a", 0, 0, 0], ["Bi", "8g", 0.2352, 0.2634, 0.25], ["Ir", "4b", 0, 0.5, 0], ["O", "4c", 0, 0.137, 0.25], ["O", "4c", 0, 0.4407, 0.25], ["O", "4c", 0, 0.8629, 0.25], ["O", "16h", 0.1918, 0.3781, 0.5308]], "relaxed_in": "r²SCAN", "starting_structure": "a calculated one from the Alexandria database", "slab": {"atoms": 44, "thickness_A": 12.5, "surface_cell": {"a": 6.58, "b": 7.5, "gamma": 90.0}}}, "values": {"mean_surface_energy_J_per_m2": 0.65, "work_function_eV": [5.17, 5.19], "mean_tensile_surface_stress_averaged_over_directions_N_per_m": -0.1, "outer_atoms_move_out_from_slab_middle_A": [{"O": -0.24}, {"O": -0.4}]}, "ground_state": {"method": "r²SCAN", "program": "dft", "energy_above_hull_meV_per_atom": 32, "magnetic_order": "ferromagnetic", "kind_of_order_is_decided_in_this_method": false}, "notes_on_the_results": {"notes": ["Another cut of this face gives 0.63 J/m².", "The remaining notes are on the crystal's structure and ground state.", "The crystal lies 32 meV per atom above another structure of this formula, one built by analogy with a form of Bi₃SbO₇, in space group P-1.", "The magnetic order is undecided, since the lowest states are too close to rank with confidence.", "Spin–orbit coupling takes the ground state's largest spin moment from 0.29 to 0.20 μB."]}, "run_times": {"this_property": ["The learned potential PET-OMat, first guess at the structure, which DFT may not use (22 atoms): 9 s on 4 vCPUs (AMD EPYC).", "The learned potential PET-OMat, screening and relaxations of candidate slabs, 4 runs: from 3.5 min (at most 148 atoms, 1 face) to 9.0 min (at most 96 atoms, 13 faces) on 16 vCPUs, summing to 26 min.", "r²SCAN relaxation in a fixed cell (88 atoms, 15 k-points, spin-polarised, cell with vacuum, 7 steps): 3.9 min on 16 vCPUs (AMD EPYC).", "r²SCAN single point (88 atoms, 40 k-points, spin-polarised, cell with vacuum): 10 s on one H100 GPU.", "r²SCAN single point, 3 runs (22 atoms, spin-polarised): from 51 s (9×9×9 k-mesh) to 2.0 min (880 k-points) on 16 vCPUs (AMD EPYC), summing to 4.5 min.", "r²SCAN relaxation in a fixed cell, 3 runs (spin-polarised, cell with vacuum): from 1.7 min (44 atoms, 36 k-points, 7 steps) to 6.6 min (44 atoms, 30 k-points, 6 steps) on 16 vCPUs, summing to 13 min.", "r²SCAN single point, 4 runs (spin-polarised): from 2.3 min (44 atoms, 81 k-points, cell with vacuum) to 4.6 min (44 atoms, 440 k-points) on 16 vCPUs, summing to 14 min.", "Together these used 16 vCPU-hours and 10 s of an H100.", "These runs were for 4 cuts of its faces together."]}}